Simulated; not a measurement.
{"series": "Core levels of the products of the adsorption of the compounds M(NMe2)4 on amorphous HfO₂ with 6.7 OH per nm²", "what_changes": "the central atom M", "about": "These values are gathered from the members' own records, and the series may have further members that aren't given here. A pair of members is compared in the methods that have both. The methods disagree on it if two put it in opposite orders, each by more than any stated margin, and it's otherwise too close to tell if one is within that margin. Signs are counted likewise. A percentage is null where the mean size is within the margin. Agreement between methods doesn't show that they're right.", "quantities": [{"quantity": "shift of the named atom's line from the free molecule's, in eV", "methods_and_checks": ["Plane-wave PAW DFT in VASP 6.6.1, as the difference of total energies with and without a core hole, corrected on a surface for the hole's periodic images. Each functional takes the same structure, which r²SCAN+rVV10 in our DFT code relaxed, mostly from a learned potential's proposal. Each element's binding energies are tied to one measured line, so the functionals' agreement on their size shows little, and it's their changes between members that test them. The runs have a frozen core, and on our test molecules r²SCAN's 2p shifts of Al, Si, P and S were on average 6 to 7% larger than all-electron PySCF's, by up to 0.6 eV, and some metals' were off by as large a share or more. A small shift whose initial- and final-state parts nearly cancel can be off by a larger one. A member with unlike atoms of an element gives the sort that its note names. Unless the quantity names an element, that atom can be of another element from one member to the next, as the one that binds comes first. Outside metals each face has its own zero, its vacuum level, so a change of binding energy between faces includes that of their potentials, and spectra wouldn't show it as it stands. Members can differ in their site and coverage, and their own records have the known errors."], "members": [{"member": "Zr(NMe2)4", "note": "3d5/2 of Zr in C8H25N4Zr, bonded to 4 N, and to 2 O of the surface; counted from free Zr(NMe2)4's Zr bonded to 4 N; its sort is unchecked against measurements", "r²SCAN": 0.62, "HSE06": 0.69, "PBEsol": 0.51}, {"member": "Sn(NMe2)4", "note": "3d5/2 of Sn in C8H25N4Sn, bonded to 4 N, and to 2 O of the surface; counted from free Sn(NMe2)4's Sn bonded to 4 N; its sort is unchecked against measurements", "r²SCAN": -0.34, "HSE06": -0.28, "PBEsol": -0.47}, {"member": "Hf(NMe2)4", "note": "4f7/2 of Hf in C8H25HfN4, bonded to 4 N, and to 2 O of the surface; counted from free Hf(NMe2)4's Hf bonded to 4 N; its sort is unchecked against measurements", "r²SCAN": 0.38, "HSE06": 0.41, "PBEsol": 0.27}], "agreement": {"margin": 0.1, "all methods": {"on_each_member's_sign": {"agree": 3, "disagree": 0}, "on_each_pair's_order": {"agree": 3, "disagree": 0}}, "HSE06 against r²SCAN": {"on_each_member's_sign": {"agree": 3, "disagree": 0}, "on_each_pair's_order": {"agree": 3, "disagree": 0}, "mean_difference": 0.0533, "mean_absolute_difference_as_percent_of_the_mean_size": 11.9, "mean_absolute_difference_in_changes_between_members_as_percent_of_their_mean_size": 4.2}, "PBEsol against r²SCAN": {"on_each_member's_sign": {"agree": 3, "disagree": 0}, "on_each_pair's_order": {"agree": 3, "disagree": 0}, "mean_difference": -0.117, "mean_absolute_difference_as_percent_of_the_mean_size": 26.1, "mean_absolute_difference_in_changes_between_members_as_percent_of_their_mean_size": 2.1}}}, {"quantity": "N 1s binding energy from the clean face's vacuum level, in eV", "methods_and_checks": ["Plane-wave PAW DFT in VASP 6.6.1, as the difference of total energies with and without a core hole, corrected on a surface for the hole's periodic images. Each functional takes the same structure, which r²SCAN+rVV10 in our DFT code relaxed, mostly from a learned potential's proposal. Each element's binding energies are tied to one measured line, so the functionals' agreement on their size shows little, and it's their changes between members that test them. The runs have a frozen core, and on our test molecules r²SCAN's 2p shifts of Al, Si, P and S were on average 6 to 7% larger than all-electron PySCF's, by up to 0.6 eV, and some metals' were off by as large a share or more. A small shift whose initial- and final-state parts nearly cancel can be off by a larger one. A member with unlike atoms of an element gives the sort that its note names. Unless the quantity names an element, that atom can be of another element from one member to the next, as the one that binds comes first. Outside metals each face has its own zero, its vacuum level, so a change of binding energy between faces includes that of their potentials, and spectra wouldn't show it as it stands. Members can differ in their site and coverage, and their own records have the known errors."], "members": [{"member": "Zr(NMe2)4", "note": "1s of N in C8H25N4Zr, bonded to 2 C and Zr, and to Hf of the surface; its sort is unchecked against measurements", "r²SCAN": 402.43, "HSE06": 402.55, "PBEsol": 402.55}, {"member": "Sn(NMe2)4", "note": "1s of N in C8H25N4Sn, bonded to 2 C and Sn, and to Hf of the surface; its sort is unchecked against measurements", "r²SCAN": 402.69, "HSE06": 402.81, "PBEsol": 402.79}, {"member": "Hf(NMe2)4", "note": "1s of N in C8H25HfN4, bonded to 2 C and Hf, and to Hf of the surface; its sort is unchecked against measurements", "r²SCAN": 402.43, "HSE06": 402.55, "PBEsol": 402.54}], "agreement": {"margin": 0.1, "all methods": {"on_each_member's_sign": {"agree": 3, "disagree": 0}, "on_each_pair's_order": {"agree": 2, "disagree": 0, "too_close_to_tell": 1}}, "HSE06 against r²SCAN": {"on_each_member's_sign": {"agree": 3, "disagree": 0}, "on_each_pair's_order": {"agree": 2, "disagree": 0, "too_close_to_tell": 1}, "mean_difference": 0.12, "mean_absolute_difference_as_percent_of_the_mean_size": 0.0, "mean_absolute_difference_in_changes_between_members_as_percent_of_their_mean_size": 0.0}, "PBEsol against r²SCAN": {"on_each_member's_sign": {"agree": 3, "disagree": 0}, "on_each_pair's_order": {"agree": 2, "disagree": 0, "too_close_to_tell": 1}, "mean_difference": 0.11, "mean_absolute_difference_as_percent_of_the_mean_size": 0.0, "mean_absolute_difference_in_changes_between_members_as_percent_of_their_mean_size": 7.7}}}, {"quantity": "C 1s binding energy from the clean face's vacuum level, in eV", "methods_and_checks": ["Plane-wave PAW DFT in VASP 6.6.1, as the difference of total energies with and without a core hole, corrected on a surface for the hole's periodic images. Each functional takes the same structure, which r²SCAN+rVV10 in our DFT code relaxed, mostly from a learned potential's proposal. Each element's binding energies are tied to one measured line, so the functionals' agreement on their size shows little, and it's their changes between members that test them. The runs have a frozen core, and on our test molecules r²SCAN's 2p shifts of Al, Si, P and S were on average 6 to 7% larger than all-electron PySCF's, by up to 0.6 eV, and some metals' were off by as large a share or more. A small shift whose initial- and final-state parts nearly cancel can be off by a larger one. A member with unlike atoms of an element gives the sort that its note names. Unless the quantity names an element, that atom can be of another element from one member to the next, as the one that binds comes first. Outside metals each face has its own zero, its vacuum level, so a change of binding energy between faces includes that of their potentials, and spectra wouldn't show it as it stands. Members can differ in their site and coverage, and their own records have the known errors."], "members": [{"member": "Zr(NMe2)4", "note": "1s of C in C8H25N4Zr, bonded to 3 H and N; its sort is unchecked against measurements", "r²SCAN": 290.4, "HSE06": 290.46, "PBEsol": 290.34}, {"member": "Sn(NMe2)4", "note": "1s of C in C8H25N4Sn, bonded to 3 H and N; its sort is unchecked against measurements", "r²SCAN": 290.39, "HSE06": 290.47, "PBEsol": 290.32}, {"member": "Hf(NMe2)4", "note": "1s of C in C8H25HfN4, bonded to 3 H and N; its sort is unchecked against measurements", "r²SCAN": 290.31, "HSE06": 290.36, "PBEsol": 290.25}], "agreement": {"margin": 0.1, "all methods": {"on_each_member's_sign": {"agree": 3, "disagree": 0}, "on_each_pair's_order": {"agree": 0, "disagree": 0, "too_close_to_tell": 3}}, "HSE06 against r²SCAN": {"on_each_member's_sign": {"agree": 3, "disagree": 0}, "on_each_pair's_order": {"agree": 0, "disagree": 0, "too_close_to_tell": 3}, "mean_difference": 0.0633, "mean_absolute_difference_as_percent_of_the_mean_size": 0.0, "mean_absolute_difference_in_changes_between_members_as_percent_of_their_mean_size": null}, "PBEsol against r²SCAN": {"on_each_member's_sign": {"agree": 3, "disagree": 0}, "on_each_pair's_order": {"agree": 0, "disagree": 0, "too_close_to_tell": 3}, "mean_difference": -0.0633, "mean_absolute_difference_as_percent_of_the_mean_size": 0.0, "mean_absolute_difference_in_changes_between_members_as_percent_of_their_mean_size": null}}}, {"quantity": "shift from the substrate's own line, of a surface atom that the species has changed, in eV", "methods_and_checks": ["Plane-wave PAW DFT in VASP 6.6.1, as the difference of total energies with and without a core hole, corrected on a surface for the hole's periodic images. Each functional takes the same structure, which r²SCAN+rVV10 in our DFT code relaxed, mostly from a learned potential's proposal. Each element's binding energies are tied to one measured line, so the functionals' agreement on their size shows little, and it's their changes between members that test them. The runs have a frozen core, and on our test molecules r²SCAN's 2p shifts of Al, Si, P and S were on average 6 to 7% larger than all-electron PySCF's, by up to 0.6 eV, and some metals' were off by as large a share or more. A small shift whose initial- and final-state parts nearly cancel can be off by a larger one. A member with unlike atoms of an element gives the sort that its note names. Unless the quantity names an element, that atom can be of another element from one member to the next, as the one that binds comes first. Outside metals each face has its own zero, its vacuum level, so a change of binding energy between faces includes that of their potentials, and spectra wouldn't show it as it stands. Members can differ in their site and coverage, and their own records have the known errors."], "members": [{"member": "Zr(NMe2)4", "note": "4f7/2 of surface Hf bonded to 6 O, and to N of the species; its sort is unchecked against measurements", "r²SCAN": 0.36, "HSE06": 0.41, "PBEsol": 0.3}, {"member": "Sn(NMe2)4", "note": "4f7/2 of surface Hf bonded to 6 O, and to N of the species; its sort is unchecked against measurements", "r²SCAN": 0.4, "HSE06": 0.45, "PBEsol": 0.34}, {"member": "Hf(NMe2)4", "note": "4f7/2 of surface Hf bonded to 6 O, and to N of the species; its sort is unchecked against measurements", "r²SCAN": 0.47, "HSE06": 0.53, "PBEsol": 0.42}], "agreement": {"margin": 0.1, "all methods": {"on_each_member's_sign": {"agree": 3, "disagree": 0}, "on_each_pair's_order": {"agree": 1, "disagree": 0, "too_close_to_tell": 2}}, "HSE06 against r²SCAN": {"on_each_member's_sign": {"agree": 3, "disagree": 0}, "on_each_pair's_order": {"agree": 1, "disagree": 0, "too_close_to_tell": 2}, "mean_difference": 0.0533, "mean_absolute_difference_as_percent_of_the_mean_size": 13.0, "mean_absolute_difference_in_changes_between_members_as_percent_of_their_mean_size": null}, "PBEsol against r²SCAN": {"on_each_member's_sign": {"agree": 3, "disagree": 0}, "on_each_pair's_order": {"agree": 1, "disagree": 0, "too_close_to_tell": 2}, "mean_difference": -0.0567, "mean_absolute_difference_as_percent_of_the_mean_size": 13.8, "mean_absolute_difference_in_changes_between_members_as_percent_of_their_mean_size": null}}}]}